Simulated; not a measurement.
{"formula": "AgScCr2O8·2H2O", "space_group": "P-1", "property": "spin–orbit splittings at the band edges", "method": {"name": "r²SCAN with spin–orbit coupling", "program": "dft", "known_error": "In our tests on 11 semiconductors with no atom heavier than tellurium, r²SCAN's split-off energies were typically 5% under the measured ones (in Carrier and Wei, arXiv:cond-mat/0403409), while its gaps are usually too narrow, and its spin splittings have had only one test against measurement (Sakano et al., arXiv:1205.3005)."}, "notes": ["The bands, and so the gap, were made self-consistent with spin–orbit coupling, with no atom moved.", "The crystal has an inversion, which with time reversal keeps every level twofold, so no band's spins are split.", "Coordinates of k are in the reciprocal axes of the conventional cell.", "The remaining notes are on the crystal's structure and ground state.", "The gap in r²SCAN is typically 20 to 30% too narrow, by our tests."], "values": {"r²SCAN_gap_without_the_coupling_eV": 1.7, "r²SCAN_gap_with_the_coupling_eV": 1.66, "valence_top_at": "zone-boundary point k = (0.5, −0.5, 0.5)", "conduction_bottom_at": "near k = (0, 0.33, 0.25)", "valence_spin_splitting_meV": 0, "valence_spin_splitting_coefficient_α_eV_Å": 0, "conduction_spin_splitting_meV": 0, "conduction_spin_splitting_coefficient_α_eV_Å": 0}, "structure": {"cell": {"a": 5.585, "b": 6.04, "c": 7.32, "alpha": 110.95, "beta": 90.16, "gamma": 117.43}, "sites": [["Ag", "1a", 0, 0, 0], ["Sc", "1b", 0, 0, 0.5], ["Cr", "2i", 0.3647, 0.7627, 0.1825], ["O", "2i", 0.1744, 0.9201, 0.2474], ["O", "2i", 0.2196, 0.4201, 0.5613], ["O", "2i", 0.2153, 0.4786, 0.2118], ["O", "2i", 0.319, 0.0367, 0.6759], ["O", "2i", 0.3883, 0.7025, 0.9539], ["H", "2i", 0.2415, 0.493, 0.459], ["H", "2i", 0.2938, 0.5633, 0.697]], "relaxed_in": "r²SCAN", "starting_structure": "a measured one from the Crystallography Open Database"}, "ground_state": {"method": "r²SCAN", "program": "dft", "energy_above_hull_meV_per_atom": 0, "magnetic_order": "none"}, "notes_on_the_results": {"notes": ["Without the coupling, neither edge is a threefold level that lies clear of the other bands, so no split-off energy is given."]}, "run_times": {"this_property": ["r²SCAN+SOC single point with band energies (18 atoms, 48 k-points, with a search for the band edges over many further k-points): 12 s on 16 vCPUs (AMD EPYC)."]}}